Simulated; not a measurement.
{"formula": "La2O2Se", "space_group": "I4/mmm", "property": "band gap under pressure", "method": {"name": "r²SCAN, from cells of slightly less and more volume with the shape and atoms relaxed, at 0 K", "program": "dft", "known_error": "In our tests of r²SCAN on nine mostly stiff crystals without moments, the gap's dE/d ln V was on average 1.0 eV from the measured one and its dE/dP 7 meV per GPa, though a soft crystal's error per GPa can be many times that."}, "notes": ["The remaining notes are on the crystal's structure and ground state.", "The gap in r²SCAN is typically 20 to 30% too narrow, by our tests."], "caution": "Some of these results are doubtful; see the notes after them.", "structure": {"cell": {"a": 4.024, "c": 12.777}, "sites": [["La", "4e", 0, 0, 0.3473], ["O", "4d", 0, 0.5, 0.25], ["Se", "2a", 0, 0, 0]], "relaxed_in": "r²SCAN", "starting_structure": "a calculated one from the Alexandria database"}, "values": {"gap_slope_with_pressure_meV_per_GPa": 18.8, "gap_slope_with_log_volume_eV": -1.39, "least_direct_gap_slope_with_log_volume_eV": -0.91, "hydrostatic_bulk_modulus_GPa": 74.2}, "ground_state": {"method": "r²SCAN", "program": "dft", "energy_above_hull_meV_per_atom": 0, "band_gap_eV": 2.95, "magnetic_order": "none"}, "notes_on_the_results": {"notes": ["With 2% less and more volume (steps of 0.02 in ln V), and the shape and atoms relaxed, the pressure changes by +1.54 and −1.42 GPa, which is a bulk modulus of 74.2 GPa. Each 1% of volume changes a by 0.28% and c by 0.44%.", "The r²SCAN gap changes by +26 meV when squeezed and by −30 meV when stretched, so dE/d ln V is −1.39 eV and dE/dP is 18.8 meV per GPa.", "The least direct gap changes by +17 meV when squeezed and by −20 meV when stretched, so its dE/d ln V is −0.91 eV and its dE/dP is 12.3 meV per GPa.", "A slope of under 1 eV in the volume is within the method's error, so even its sign is unsure."]}, "run_times": {"this_property": ["r²SCAN relaxation in a fixed cell, 5 runs (5 atoms, 400 k-points): from 9 s (2 steps) to 16 s (3 steps) on 4 vCPUs (AMD EPYC), summing to 61 s.", "r²SCAN single point with band energies, 3 runs (5 atoms, 100 k-points, bands at 39 k-points): 6 to 7 s each on 4 vCPUs (AMD EPYC), summing to 19 s.", "Together these used 5.3 vCPU-minutes."]}}